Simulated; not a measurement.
{"formula": "Sr6PaO8", "space_group": "Fm-3m", "property": "effective masses", "method": {"name": "r²SCAN without spin–orbit coupling or phonons, as the bare bands' conductivity masses, averaged over each edge's carriers at 300 K", "program": "The DFT code and BoltzTraP2 26.3.1", "known_error": "We have no test on magnets or on bands as narrow as its holes', whose masses depend strongly on the functional, and whose real carriers often hop as small polarons."}, "notes": ["The distance to the next band is the least at one k-point, among the states within 0.1 eV of the edge.", "The masses are averaged over magnetic domains.", "The moments are held in their order, which a real crystal may have lost at 300 K. Another order, even of nearly the same energy, can halve or double a heavy mass.", "In reality an actinide's 5f bands are much changed by spin–orbit coupling and by correlation, which are left out, so the figures for any edge that is made of them are only a rough guide.", "The remaining notes are on the crystal's structure and ground state.", "Few compounds of Pa have been made, so a missing competing phase is likelier than usual.", "A partly filled 5f shell has several states in r²SCAN, and a calculation can end in one that is up to 0.1 eV per atom above the lowest, with another gap and another ranking of the magnetic orders.", "r²SCAN puts the filled 5f levels of protactinium too high and the empty ones too low, so the real gap may be much wider than r²SCAN's, as it was by 1.5 to 2 eV in our tests of three dioxides.", "The ground state's two gaps alone don't show whether spin–orbit coupling has inverted the bands.", "r²SCAN can choose the wrong magnetic order, or give one to a crystal that really has none."], "caution": "Some of these results are doubtful; see the notes after them.", "structure": {"cell": {"a": 10.299}, "sites": [["Sr", "24d", 0, 0.25, 0.25], ["Pa", "4a", 0, 0, 0], ["O", "8c", 0.25, 0.25, 0.25], ["O", "24e", 0.2193, 0, 0]], "relaxed_in": "r²SCAN", "starting_structure": "a calculated one from the Alexandria database"}, "values": {"electron_mass_mₑ": 0.68, "electron_density_of_states_mass_mₑ": 1.4, "effective_density_of_conduction_states_at_300_K_per_cm3": 4.3e+19, "distance_to_the_next_conduction_band_of_its_spin_eV": 0.0, "hole_mass_mₑ": 4.7, "hole_density_of_states_mass_mₑ": 2.9, "effective_density_of_valence_states_at_300_K_per_cm3": 1.3e+20, "distance_to_the_next_valence_band_of_its_spin_eV": "over 3"}, "ground_state": {"method": "r²SCAN", "program": "dft", "energy_above_hull_meV_per_atom": 30, "magnetic_order": "antiferromagnetic", "kind_of_order_is_decided_in_this_method": false}, "notes_on_the_results": {"notes": ["Three bands of one spin meet at the conduction bottom, to within 5 meV.", "Holes: 4.72 mₑ in all directions. Their density-of-states mass, with all bands and valleys, is 2.92 mₑ. At the edge's own wavevector, the next band of its spin lies 3.99 eV lower. Among the states within 0.1 eV of the edge, that vertical distance falls to about 3.93 eV.", "The gap of these bands, 0.26 eV, is well under HSE06's, 1.15, so their edges may be other states than the real ones, or have other shapes.", "The magnetic cell is twice as large as the crystal's primitive cell. That folds the bands, so the next band can be the same one, brought from another wavevector.", "The remaining notes are on the crystal's structure and ground state.", "The ground state's moments on protactinium are the spins alone, without the orbital moments that spin–orbit coupling brings. The real moments on protactinium, and their order, may be quite different, or they may vanish.", "The magnetic order is undecided, since the lowest states are too close to rank with confidence. The spins lie 7.3 Å or more apart and hardly couple, so they would be paramagnetic at all but the lowest temperatures.", "The gap depends on the order: in r²SCAN and on the same k-points, another state, with a net moment of 1.0 μB per formula unit, has a gap that is 0.13 eV narrower."]}, "run_times": {"this_property": ["r²SCAN single point with band energies, 6 runs (30 atoms, 108 k-points, spin-polarised): from 49 s (bands at 20 k-points) to 4.8 min (bands at 320 k-points) on 16 vCPUs (Intel Xeon), summing to 13 min.", "BoltzTraP2, band interpolation and Boltzmann transport (30 atoms, 16 bands, 196 irreducible k-points): 9 s on 4 vCPUs (AMD EPYC).", "Together these used 3.5 vCPU-hours."]}}